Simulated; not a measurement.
{"formula": "Fe3IrPd12", "space_group": "P4/mmm", "property": "electric field gradients and quadrupole couplings", "method": {"name": "r²SCAN", "program": "our DFT code", "known_error": "These runs use our DFT code's usual PAW data, as the ground state did."}, "notes": ["The gradients are for atoms at rest. Vzz is the tensor's principal value of largest size. A coupling is the size of eQVzz/h, for the isotope's tabulated quadrupole moment Q (Stone, IAEA, INDC(NDS)-0833, 2021). A site's number counts its element's sites in the structure's order.", "Spin–orbit coupling is left out, which can move the gradients at and beside Ir. In our tests it moved some heavy elements' by next to nothing, and Bi's in Bi₂Se₃ by over half.", "The gradients are those of the magnetic state, whose order, uneven filling of the orbitals or slight distortion can give a site a gradient or an asymmetry that the structure's symmetry forbids. Where it makes a site's atoms differ, the largest is given. An NQR line leaves out the hyperfine field of that order, which would split it.", "The remaining notes are on the crystal's structure and ground state.", "r²SCAN puts the magnetic metals Cr, Fe and Co too low in energy beside many of their compounds, so one that has been made can seem unstable, most of all where that element is among its competing phases.", "The magnetic orders were compared without spin–orbit coupling, which is strong on Ir, and can change which is lowest.", "r²SCAN can give a metal moments that are too large, or that the real one lacks, and can choose the wrong order."], "caution": "Some of these results are doubtful; see the notes after them.", "values": {"sites": {"Fe1": {"Vzz_1e21_V_per_m2": null}, "Fe2": {"Vzz_1e21_V_per_m2": -1.61, "asymmetry": 0.0}, "Pd1": {"Vzz_1e21_V_per_m2": -2.95, "asymmetry": 0.0, "isotope": "105Pd", "quadrupole_coupling_size_MHz": 47.1, "highest_NQR_line_MHz": 14.1}, "Pd2": {"Vzz_1e21_V_per_m2": -2.73, "asymmetry": 0.0, "isotope": "105Pd", "quadrupole_coupling_size_MHz": 43.5, "highest_NQR_line_MHz": 13.0}, "Pd3": {"Vzz_1e21_V_per_m2": -2.92, "asymmetry": 0.0, "isotope": "105Pd", "quadrupole_coupling_size_MHz": 46.5, "highest_NQR_line_MHz": 14.0}, "Pd4": {"Vzz_1e21_V_per_m2": -2.99, "asymmetry": 0.05, "isotope": "105Pd", "quadrupole_coupling_size_MHz": 47.8, "highest_NQR_line_MHz": 14.3}, "Pd5": {"Vzz_1e21_V_per_m2": -1.76, "asymmetry": 0.29, "isotope": "105Pd", "quadrupole_coupling_size_MHz": 28.1, "highest_NQR_line_MHz": 8.3}, "Ir": {"Vzz_1e21_V_per_m2": -5.63, "asymmetry": 0.0, "Vzz_axis": "along c", "isotope": "191Ir", "quadrupole_coupling_size_MHz": 111, "highest_NQR_line_MHz": 55.5}}}, "structure": {"cell": {"a": 3.865, "c": 15.543}, "sites": [["Fe", "1a", 0, 0, 0], ["Fe", "2g", 0, 0, 0.2476], ["Pd", "1c", 0.5, 0.5, 0], ["Pd", "1d", 0.5, 0.5, 0.5], ["Pd", "2h", 0.5, 0.5, 0.2485], ["Pd", "4i", 0, 0.5, 0.1242], ["Pd", "4i", 0, 0.5, 0.3721], ["Ir", "1b", 0, 0, 0.5]], "relaxed_in": "r²SCAN", "starting_structure": "a guess, made by putting other elements into a known structure and scaling its cell"}, "ground_state": {"method": "r²SCAN", "program": "our DFT code", "energy_above_hull_meV_per_atom": 70, "magnetic_order": "ferromagnetic"}, "notes_on_the_results": {"notes": ["In 10²¹ V/m², Vzz comes out as −0.01 (asymmetry 0.00) at Fe1. That isn't given as a value, since it changes much with the k-points.", "At Ir, a coarser mesh of k-points changes the gradient by 11%.", "By Löwdin's projections in our DFT code, Ir's d orbitals hold 7.94 electrons, and dxy + dx²−y² − (dxz + dyz)/2 − dz² is −0.08, with z along the axis of Vzz. These counts move charge from anions to cations, so they compare only between sites with like neighbours, and to about 0.03 electron. A positive imbalance makes Vzz more positive, but uneven p orbitals, which aren't counted, often outweigh it.", "The gradient at Pd1, Pd2, Pd3, Pd4 and Pd5 is what is left of large parts that cancel. In our repeats of gradients over 0.3 × 10²¹ V/m² that passed our other checks, our DFT code's and VASP's sizes differed by over a quarter at 3 of 36 sites of Pd.", "The gradient at Ir is less sure than the known error says.", "At Fe2, Pd1, Pd2, Pd3, Pd4 and Pd5, a coarser mesh of k-points may change the gradient by up to a quarter, or by 0.04 × 10²¹ V/m² where it is small."]}, "run_times": {"this_property": ["Our DFT code, r²SCAN single point with electric field gradients (16 atoms, 864 k-points, spin-polarised): 2.2 min on 16 vCPUs (Intel Xeon).", "Our DFT code, r²SCAN single point with electric field gradients on a coarser k-mesh as a check (16 atoms, 392 k-points, spin-polarised): 3.1 min on 4 vCPUs (Intel Xeon).", "Our DFT code, r²SCAN single point (16 atoms, 1,152 k-points, spin-polarised): 2.6 min on 16 vCPUs (Intel Xeon).", "Together these used 89 vCPU-minutes."]}}